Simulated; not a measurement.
{"formula": "K4Fe2O5", "space_group": "P2_1/c", "property": "dielectric response", "method": {"name": "r²SCAN+U (U = 2.5 eV on Fe) finite displacements for the vibrations and the Born charges, by forces and Berry phases, and HSE06 perturbation theory for the electronic permittivity, at 0 K, in its magnetic order", "program": "dft", "known_error": "In our tests of this method on magnetic insulators in which HSE06 gave a value, most of them with a U, the electronic permittivity was typically 5% from the measured one (12 crystals, whose mean errors reached 10%), and the static one typically 7% (15, many measured at room temperature, whose mean errors reached 21%)."}, "notes": ["Perturbation theory here doesn't take r²SCAN with spin, so the electronic permittivity is HSE06's, on the same structure.", "The indices and the reflectance, at normal incidence, hold well below the gap and above the vibrations, and the polarisability is by Clausius and Mossotti's relation. A single permittivity is a mean over directions, and the single index and the reflectance follow from the mean electronic permittivity. The principal indices are listed lowest first, and the birefringence is their spread.", "Tensors have x along a and y in the plane of a and b, and a Born tensor is that of the atom at its site's listed position, with a row for each direction of the field. An element's sites are numbered in the structure's order.", "The listed frequencies are harmonic, at Γ and transverse, with each degenerate set given once. Stability away from Γ wasn't calculated.", "The remaining notes are on the crystal's structure and ground state.", "In our tests on oxides, the gap in r²SCAN with a U missed measured ones by 0.5 eV on average, and was about as often too wide as too narrow.", "r²SCAN+U can choose the wrong magnetic order, or give one to a crystal that really has none."], "caution": "The crystal's structure or ground state is in some doubt; see the notes after the results.", "values": {"static_permittivity": 8.62, "electronic_permittivity": 3.18, "ionic_permittivity": 5.44, "refractive_index": 1.78, "principal_refractive_indices": [1.755, 1.775, 1.82], "birefringence": 0.066, "reflectance_below_the_gap": 0.079, "electronic_polarisability_Å3_per_formula_unit": 18.5, "static_permittivity_tensor": [[9.44, 0, 0.33], [0, 9.12, 0], [0.33, 0, 7.31]], "electronic_permittivity_tensor": [[3.08, 0, -0.02], [0, 3.31, 0], [-0.02, 0, 3.15]], "born_charges_e": [{"site": "K1", "mean": 1.15, "tensor": [[1.1, 0.01, 0.07], [-0.04, 1.23, 0.12], [0.02, 0.09, 1.14]]}, {"site": "K2", "mean": 1.17, "tensor": [[1.32, -0.14, -0.04], [-0.03, 1.0, 0.13], [-0.02, 0.04, 1.18]]}, {"site": "Fe", "mean": 2.61, "tensor": [[2.32, 0.22, -0.04], [-0.15, 2.99, 0.06], [-0.03, -0.12, 2.53]]}, {"site": "O1", "mean": -1.98, "tensor": [[-1.69, 0.36, 0.87], [0.3, -1.51, -0.59], [1.01, -0.74, -2.74]]}, {"site": "O2", "mean": -1.98, "tensor": [[-1.32, 0.18, -0.05], [0.39, -2.75, 0.95], [-0.19, 1.03, -1.88]]}, {"site": "O3", "mean": -1.96, "tensor": [[-2.57, -0.43, -0.38], [-0.44, -1.72, -0.23], [-0.29, -0.12, -1.59]]}], "infrared_active_frequencies_cm-1": [59, 79, 90, 104, 112, 136, 144, 152, 154, 158, 159, 161, 177, 190, 204, 214, 249, 251, 266, 267, 284, 305, 310, 329, 330, 379, 412, 562, 568, 597, 599, 705, 708], "permittivity_that_each_adds": [0.37, 0.88, 0.39, 0.06, 0.01, 0.03, 0.19, 0.54, 0.11, 0.34, 0.0, 0.07, 0.03, 0.02, 0.06, 0.05, 0.06, 0.02, 0.21, 0.04, 0.06, 0.19, 0.37, 0.11, 0.11, 0.01, 0.13, 0.31, 0.32, 0.27, 0.07, 0.01, 0.0], "other_optical_frequencies_cm-1": [81, 83, 88, 109, 120, 125, 132, 135, 143, 147, 147, 171, 176, 182, 208, 214, 228, 252, 261, 268, 297, 319, 322, 345, 357, 413, 561, 617, 647, 672], "highest_polar_longitudinal_frequency_cm-1": 715}, "structure": {"cell": {"a": 6.401, "b": 5.923, "c": 9.972, "beta": 103.51}, "sites": [["K", "4e", 0.2332, 0.1213, 0.4836], ["K", "4e", 0.4043, 0.5913, 0.6629], ["Fe", "4e", 0.0932, 0.6135, 0.3449], ["O", "2a", 0, 0, 0], ["O", "4e", 0.0996, 0.1455, 0.7301], ["O", "4e", 0.3633, 0.7341, 0.403]], "relaxed_in": "r²SCAN+U (U = 2.5 eV on Fe)", "starting_structure": "a calculated one from the Materials Project"}, "ground_state": {"method": "r²SCAN+U", "program": "dft", "energy_above_hull_meV_per_atom": 0, "magnetic_order": "antiferromagnetic"}, "notes_on_the_results": {"notes": ["Of the 5.44 that the ions add to the mean permittivity, 0.88 comes from the vibration at 79 cm⁻¹ (kinetic energy 66% K and 24% O) and 0.54 from that at 152 cm⁻¹ (61% K, 20% O and 19% Fe). The lowest vibration that adds 0.1 or more is at 59 cm⁻¹ (74% K, 13% O and 13% Fe), and adds 0.37. The polar vibrations' mean frequency, weighted by what each adds and taken over inverse squares, is 120 cm⁻¹.", "The lowest optical vibration's kinetic energy is 74% K, 13% O and 13% Fe, and the highest one's 92% O.", "The structure's symmetry forbids piezoelectricity.", "For comparison, the crystal was relaxed again and calculated wholly in PBEsol, with a U of 3.5 eV on Fe. Its volume there is 1.3% smaller. Its gap on the k-mesh is then 2.67 eV. That gives a mean electronic permittivity of 3.81 and a static one of 9.67, with the lowest vibration at 57 cm⁻¹. That relaxation, and any run in PBEsol with phonons or Berry phases, count in this record's times, but not in its values.", "The remaining notes are on the crystal's structure and ground state.", "Learned potentials relaxed some other structures of this formula and put them higher, and DFT didn't calculate them, so one may still be lower."]}, "run_times": {"this_property": ["r²SCAN+U finite-difference Γ-point phonons with their ground state (22 atoms, 24 k-points, spin-polarised): 6.7 min on 16 vCPUs (AMD EPYC).", "r²SCAN+U single point with Berry-phase polarisation, 34 runs (22 atoms, 48 k-points, spin-polarised): 14 to 33 s each on 16 vCPUs (AMD EPYC), summing to 13 min.", "HSE06 single point (22 atoms, 8 k-points, spin-polarised): 27 s on 16 vCPUs (AMD EPYC).", "HSE06 DFPT permittivity and Born charges with their ground state (22 atoms, 8 k-points, further k-points of its own for the field's response, spin-polarised): 4.9 min on 32 vCPUs (Intel Xeon).", "PBEsol+U single point (22 atoms, 24 k-points, spin-polarised): 28 s on 4 vCPUs (AMD EPYC).", "PBEsol+U single point (22 atoms, 120 k-points, spin-polarised): 29 s on 16 vCPUs (AMD EPYC).", "PBEsol+U relaxation (22 atoms, 24 k-points, spin-polarised, 5 steps): 17 s on 16 vCPUs (AMD EPYC).", "PBEsol+U single point with band energies, 2 runs (22 atoms, 120 k-points, spin-polarised): 43 s (bands at 32 k-points) and 57 s (bands at 77 k-points) on 16 vCPUs (AMD EPYC).", "PBEsol+U DFPT Γ-point phonons, permittivity and Born charges with their ground state (22 atoms, 48 k-points, further k-points of its own for the field's response, spin-polarised): 3.0 min on 16 vCPUs (AMD EPYC).", "Together these used 9.5 vCPU-hours."]}}